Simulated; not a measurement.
{"formula": "La2O2S", "space_group": "P-3m1", "property": "relaxed structure and ground state", "method": {"name": "revPBE", "program": "dft", "in_general": "The crystal is relaxed with density functional theory in a plane-wave PAW code, using revPBE, a GGA functional, with spin. DFT starts from a learned potential's guess (PET-MAD or PET-OMat) where that lies near the starting structure, and from the starting structure too where the guess goes far. A few collinear magnetic orders are tried wherever a moment survives, and the relaxation keeps the starting symmetry unless such an order lowers it. All this is at 0 K, for perfectly ordered crystals, without zero-point energy, spin–orbit coupling, a Hubbard U or long-range dispersion forces."}, "values": {"volume_Å3_per_atom": 20.33, "density_g_per_cm3": 5.58, "formation_energy_eV_per_atom": -3.041, "band_gap_eV": 3.14, "least_direct_gap_eV": 3.24, "magnetic_order": "none"}, "structure": {"cell": {"a": 4.092, "c": 7.011}, "sites": [["La", "2d", "1/3", "2/3", 0.2807], ["O", "2d", "1/3", "2/3", 0.6279], ["S", "1a", 0, 0, 0]], "relaxed_in": "revPBE", "starting_structure": "a measured one from the Crystallography Open Database", "before_relaxation": {"space_group": "P-3m1", "cell": {"a": 4.049, "c": 6.939}, "sites": [["La", "2d", "1/3", "2/3", 0.2793], ["O", "2d", "1/3", "2/3", 0.6287], ["S", "1a", 0, 0, 0]]}}, "measured": ["Measured at an unlisted temperature: a = 4.049 Å and c = 6.939 Å (Morosin, Acta Crystallographica B 29, 2647, 1973; COD 2106402). The relaxed volume is 3.2% larger. In the measured cell, the relaxed fractional coordinates put every atom within 0.01 Å of its measured place."], "notes_on_the_results": {"notes": ["Relaxed La₂O₂S: space group P-3m1, 5 atoms in the primitive cell, 20.33 Å³ per atom, 5.58 g/cm³", "Neighbours: La has 4 O (1 at 2.43 and 3 at 2.45 Å) and 3 S at 3.07 Å. O has 4 La (1 at 2.43 and 3 at 2.45 Å). S has 6 La at 3.07 Å. The shortest La–La distance is 3.88 Å.", "Formation energy: −3.041 eV per atom, from double hcp La (space group P6_3/mmc), O₂ molecules and orthorhombic S₈ (space group Fddd).", "Magnetism: no moments survive from a start with parallel spins.", "Band gap (revPBE): 3.14 eV, indirect, from A to Γ. The least direct gap is 3.24 eV, at Γ."]}, "run_times": {"this_calculation": ["revPBE single point, 2 runs (5 atoms): 5 s (144 k-points, spin-polarised) and 5 s (450 k-points) on 4 vCPUs.", "revPBE relaxation (5 atoms, 144 k-points, 6 steps): 8 s on 4 vCPUs (AMD EPYC).", "revPBE single point with band energies, 3 runs (5 atoms, 144 k-points): from 4 s (bands at 20 k-points) to 5 s (bands at 82 k-points) on 4 vCPUs, summing to 13 s.", "Together these used 2.1 vCPU-minutes."]}}